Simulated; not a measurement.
{"formula": "K2GeAs2", "space_group": "Ibam", "property": "electric field gradients and quadrupole couplings", "method": {"name": "r²SCAN+rVV10", "program": "dft", "known_error": "In our tests on 74 crystals, 83 quadrupole couplings of various elements lay typically 10% from the measured ones, and within 25% four times in five, though small ones can be far off."}, "notes": ["The gradients are for atoms at rest. Vzz is the tensor's principal value of largest size. A coupling is the size of eQVzz/h, for the isotope's tabulated quadrupole moment Q (Stone, IAEA, INDC(NDS)-0833, 2021)."], "caution": "The crystal's structure or ground state is in some doubt; see the notes after the results.", "values": {"sites": {"K": {"Vzz_1e21_V_per_m2": 2.19, "asymmetry": 0.46, "isotope": "39K", "quadrupole_coupling_size_MHz": 3.2, "highest_NQR_line_MHz": 1.65}, "Ge": {"Vzz_1e21_V_per_m2": 0.75, "asymmetry": 0.59, "isotope": "73Ge", "quadrupole_coupling_size_MHz": 3.57, "highest_NQR_line_MHz": 0.578}, "As": {"Vzz_1e21_V_per_m2": -22.4, "asymmetry": 0.75, "Vzz_axis": "at 87° to its shortest bond (to Ge)", "isotope": "75As", "quadrupole_coupling_size_MHz": 168, "highest_NQR_line_MHz": 91.8}}}, "structure": {"cell": {"a": 6.957, "b": 13.291, "c": 6.528}, "sites": [["K", "8j", 0.1662, 0.3575, 0], ["Ge", "4a", 0, 0, 0.25], ["As", "8j", 0.1736, 0.1039, 0]], "relaxed_in": "r²SCAN+rVV10", "starting_structure": "a measured one from the Crystallography Open Database"}, "ground_state": {"method": "r²SCAN+rVV10", "program": "dft", "energy_above_hull_meV_per_atom": 0, "magnetic_order": "none"}, "notes_on_the_results": {"notes": ["By Löwdin's projections, As's p orbital along the axis of Vzz holds 1.69 electrons, and the two across it 1.18 each on average. These counts move charge from anions to cations, so they compare only between sites with like neighbours, and to about 0.03 electron. In our tests such counts followed large changes of a gradient, but not always those of about 10%.", "The remaining notes are on the crystal's structure and ground state.", "At its size, the gap in r²SCAN+rVV10 is typically 20 to 40% too narrow, by our tests, and can be under half the real one."]}, "run_times": {"this_property": ["r²SCAN+rVV10 single point with electric field gradients (10 atoms, 128 k-points): 19 s on 4 vCPUs (AMD EPYC).", "r²SCAN+rVV10 single point (10 atoms, 128 k-points): 28 s on 4 vCPUs (AMD EPYC).", "Together these used 3.1 vCPU-minutes."]}}